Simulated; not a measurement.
{"formula": "C8H16N4O2", "space_group": "P2_1/c", "property": "band gap", "method": {"name": "HSE06, without phonons or spin–orbit coupling, but for the values that name the coupling", "program": "dft", "known_error": "In our tests on crystals of molecules or rare-gas atoms, HSE06's gap was 2 to 4.6 eV narrower than our G₀W₀'s and 3.8 narrower than one measured band gap, though 0.3 above one edge of absorption."}, "structure": {"cell": {"a": 9.67, "b": 6.339, "c": 7.732, "beta": 112.16}, "sites": [["C", "4e", 0.0928, 0.0048, 0.2661], ["C", "4e", 0.2168, 0.1663, 0.339], ["C", "4e", 0.2655, 0.7369, 0.286], ["C", "4e", 0.3936, 0.607, 0.8562], ["H", "4e", -0.0073, 0.0773, 0.1657], ["H", "4e", 0.068, 0.5619, 0.8825], ["H", "4e", 0.1873, 0.213, 0.92], ["H", "4e", 0.2335, 0.245, 0.2209], ["H", "4e", 0.2487, 0.6642, 0.4059], ["H", "4e", 0.2911, 0.6149, 0.2029], ["H", "4e", 0.4145, 0.5365, 0.7377], ["H", "4e", 0.489, 0.2243, 0.9135], ["O", "4e", 0.1326, 0.6608, 0.6683], ["N", "4e", 0.3532, 0.0616, 0.4595], ["N", "4e", 0.4714, 0.2141, 0.5265]], "relaxed_in": "r²SCAN+rVV10", "starting_structure": "a measured one from the Crystallography Open Database"}, "values": {"band_gap_eV": 6.15, "gap_type": "direct", "valence_top_at": "Γ", "conduction_bottom_at": "Γ", "least_direct_gap_eV": 6.15, "band_gap_with_spin_orbit_eV": 6.15}, "ground_state": {"method": "r²SCAN+rVV10", "program": "dft", "energy_above_hull_meV_per_atom": 266, "band_gap_eV": 4.97, "magnetic_order": "none"}, "notes_on_the_results": {"notes": ["Spin–orbit coupling doesn't change the gap in r²SCAN on this structure, and so is taken not to change HSE06's.", "The remaining notes are on the crystal's structure and ground state.", "Another structure of this formula, a measured one (COD 2218069) in space group Pnma, made of separate C₄H₈ON₂ molecules, lies 180 meV per atom below the crystal."]}, "run_times": {"this_property": ["HSE06 single point with band energies (60 atoms, 18 k-points, bands at 6 k-points): 33 s on 16 vCPUs (Intel Xeon).", "r²SCAN single point, 2 runs (60 atoms): 7 s (24 k-points) and 12 s (100 k-points) on 16 vCPUs.", "r²SCAN single point with band energies, 2 runs (60 atoms, 24 k-points): 4 s (bands at 5 k-points) and 23 s (bands at 70 k-points) on 16 vCPUs.", "r²SCAN+SOC single point with band energies (60 atoms, 24 k-points, with a search for the band edges over many further k-points): 22 s on 16 vCPUs (Intel Xeon).", "Together these used 27 vCPU-minutes.", "Of these, the runs added for a study of the band edges with spin–orbit coupling (methods run: r²SCAN, r²SCAN+SOC) used 18 vCPU-minutes.", "A calculation may also rest on runs that weren't added for it."]}}